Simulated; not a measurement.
{"formula": "Fe2Al9Si4O24", "space_group": "C2/m", "property": "refractive index and optical absorption", "method": {"name": "r²SCAN+U by independent particles, moved to HSE06's gap, without excitons, local fields, phonons or spin–orbit coupling", "program": "dft", "known_error": "We have no test on magnets, and in our tests on 54 other crystals with direct gaps over 1.2 eV, it missed the refractive index measured below the gap by 3% on average."}, "notes": ["HSE06 can hold up moments and open a false gap in a compound that is really a metal, as many with one d electron or a mixed valence are.", "The onsets share the error of HSE06's gap. In our tests on 44 magnetic insulators of 3d metals, HSE06 missed the measured gap, mostly an edge of absorption, by 0.7 eV on average, and was usually too wide.", "The remaining notes are on the crystal's structure and ground state.", "In our tests on oxides, the gap in r²SCAN with a U missed measured ones by 0.5 eV on average, and was about as often too wide as too narrow.", "r²SCAN+U can choose the wrong magnetic order, or give one to a crystal that really has none."], "caution": "Some of these results are doubtful; see the notes after them.", "values": {"refractive_index_at_long_wavelengths": 2.04, "electronic_permittivity": 4.31, "refractive_index_at_589_nm": 1.74, "refractive_index_at_589_nm_by_polarisation": {"at 43° from c": 1.66, "along b": 1.76, "at 43° from a": 1.82}, "birefringence_at_long_wavelengths": 0.862, "birefringence_at_589_nm": 0.166, "abbe_number": null, "onset_of_direct_absorption_at_1_per_μm_eV": 0.67, "onset_above_band_gap_eV": 0.01, "onset_of_direct_absorption_at_10_per_μm_eV": 0.67, "direct_absorption_at_589_nm_per_μm": 0, "efficiency_of_an_ideal_solar_cell_0.5_μm_thick_by_direct_absorption_percent": 2.1}, "structure": {"cell": {"a": 7.791, "b": 16.629, "c": 5.648, "beta": 90.62}, "sites": [["Fe", "4i", 0.3839, 0, 0.2557], ["Al", "2a", 0, 0, 0], ["Al", "4g", 0, 0.3238, 0], ["Al", "4h", 0, 0.3233, 0.5], ["Al", "8j", 0.2394, 0.087, 0.7369], ["Si", "8j", 0.133, 0.1646, 0.2429], ["O", "4i", 0.2333, 0, 0.9664], ["O", "4i", 0.2629, 0, 0.537], ["O", "8j", 0.0004, 0.088, 0.768], ["O", "8j", 0.0214, 0.2485, 0.25], ["O", "8j", 0.0213, 0.3986, 0.2482], ["O", "8j", 0.2439, 0.3384, 0.9887], ["O", "8j", 0.2465, 0.339, 0.5183]], "relaxed_in": "r²SCAN+U (U = 2.5 eV on Fe)", "starting_structure": "a calculated one from the Alexandria database"}, "ground_state": {"method": "r²SCAN+U", "program": "dft", "energy_above_hull_meV_per_atom": 13, "magnetic_order": "antiferromagnetic"}, "notes_on_the_results": {"notes": ["Every transition is moved up by 0.43 eV, which makes the least direct gap 0.67 eV, as in HSE06. That is also its band gap.", "The transition across r²SCAN+U's least direct gap is weak: its Kane energy 2|p|²/m is 0.01 eV, as a mean over polarisations. No transition at that point up to 3.0 eV higher has a mean Kane energy of 1 eV. But absorption is strong just above that gap, so the transition across the least direct gap doesn't describe the edge.", "Some polarisation reaches 1 per μm at 0.67 eV, but from 0.76 to 2.58 eV none does, and only at 3.17 eV do they all. The first polarisation lies at 34° from c and the last along b, 90° apart. In between, the strongest absorption falls back to 0.00 per μm, at 0.84 eV.", "Up to 8 eV, the mean ε₂, smoothed by 0.1 eV, has peaks of 5.1 at 0.7 eV, 0.36 at 3.0 eV and 0.60 at 5.7 eV.", "The mean index rises by 0.0666 from 656 to 486 nm, for an Abbe number of 11.2, which doesn't count, since the crystal absorbs at or near those wavelengths.", "The mean indices, the absorption, its onsets and the efficiency are from n and k averaged over the three principal polarisations, whose permittivities are the eigenvalues of the complex tensor. The electronic permittivity is the mean of those eigenvalues in the static limit, and so needn't be the mean index squared.", "Sunlight (AM1.5G) offers 61.1 mA/cm² above the band gap of 0.67 eV, of which a film 500 nm thick on a mirror, with no reflection at its front, absorbs 6.8. With only the radiative loss of a perfect absorber with that gap, a film's efficiency would be 2.1%. That is as uncertain as the absorption near the edge.", "At photon energies where a polarisation has a negative ε₁ and an ε₂ under 0.05, it reflects light and hardly absorbs it, so its k counts as zero in the absorption, the onsets and the efficiency. That holds for a uniform film, and for these smeared lines, which have no far tails. Lines with tails could absorb much of that light, and so could a film of very fine grains, unless all three ε₁ are negative. Counting that k would raise the efficiency from 2.1 to 4.9%. Part of the solar current comes from photon energies at which a polarisation has a negative ε₁, and a flat face would reflect over 90% of its light. Leaving those k out would lower the efficiency from 2.1 to 1.2%.", "The shift exceeds the gap that it corrects, so the strength of the absorption near the edge is uncertain. Where that absorption is strong, the index is uncertain too, even at long wavelengths. In a magnet one shift for all transitions is crude, and those within an ion's own shell, which colour many such crystals, are missing."]}, "run_times": {"this_property": ["HSE06 single point with band energies, 3 runs (78 atoms, 12 k-points, spin-polarised): from 2.5 min to 2.9 min (both of those: bands at 4 k-points) on 32 vCPUs (AMD EPYC), summing to 8.2 min.", "PBEsol+U single point, 2 runs (78 atoms, 6 k-points, spin-polarised): 28 to 49 s each on 4 vCPUs (AMD EPYC).", "PBEsol+U search for the lowest filling of the orbitals (78 atoms, 6 k-points, spin-polarised, light settings): 2.2 min on 16 vCPUs (AMD EPYC).", "r²SCAN+U single point with independent-particle optics (78 atoms, 160 k-points, 80-point k-mesh for the optics, 421 bands, k·p interpolation between the k-points, spin-polarised): 6.5 min on 16 vCPUs (AMD EPYC).", "r²SCAN+U single point with independent-particle optics (78 atoms, 160 k-points, 1 k-point for the optics, 106 empty bands, spin-polarised): 12 min on 16 vCPUs (AMD EPYC).", "Together these used 10 vCPU-hours."]}}